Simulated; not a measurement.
{"formula": "GaAlS3", "space_group": "Cc", "property": "spin–orbit splittings at the band edges", "method": {"name": "r²SCAN with spin–orbit coupling", "program": "dft", "known_error": "In our tests on 11 semiconductors with no atom heavier than tellurium, r²SCAN's split-off energies were typically 5% under the measured ones (in Carrier and Wei, arXiv:cond-mat/0403409), while its gaps are usually too narrow, and its spin splittings have had only one test against measurement (Sakano et al., arXiv:1205.3005)."}, "notes": ["The bands, and so the gap, were made self-consistent with spin–orbit coupling, with no atom moved.", "Coordinates of k are in the reciprocal axes of the conventional cell.", "The remaining notes are on the crystal's structure and ground state.", "The gap in r²SCAN is typically 20 to 30% too narrow, by our tests."], "caution": "The crystal's structure or ground state is in some doubt; see the notes after the results.", "values": {"r²SCAN_gap_without_the_coupling_eV": 2.76, "r²SCAN_gap_with_the_coupling_eV": 2.76, "valence_top_at": "near k = (0.01, 0.23, −0.01)", "conduction_bottom_at": "Γ", "valence_spin_splitting_meV": 1, "conduction_spin_splitting_meV": 0, "conduction_spin_splitting_coefficient_α_eV_Å": "under 0.05"}, "structure": {"cell": {"a": 11.277, "b": 6.476, "c": 7.04, "beta": 121.31}, "sites": [["Ga", "4a", 0, 0.0996, 0], ["Al", "4a", 0.1583, 0.4325, 0.4885], ["S", "4a", 0.127, 0.09, 0.3844], ["S", "4a", 0.2933, 0.4208, 0.8701], ["S", "4a", 0.4588, 0.0887, 0.3562]], "relaxed_in": "r²SCAN", "starting_structure": "a calculated one, made by putting other elements into a structure from the Materials Project or the Crystallography Open Database and relaxing it with the learned potential PET-OMat"}, "ground_state": {"method": "r²SCAN", "program": "dft", "energy_above_hull_meV_per_atom": 10, "magnetic_order": "none"}, "notes_on_the_results": {"notes": ["Without the coupling, neither edge is a threefold level that lies clear of the other bands, so no split-off energy is given.", "Spins at the valence edge: the band's two branches lie within 1 meV of each other. The edge is a valley away from the k-points at which time reversal makes them meet, so it has no linear coefficient.", "Spins at the conduction edge: the band's two branches lie within 1 meV of each other. Near Γ they have no splitting that is linear in k, or one with a coefficient under 0.05 eV Å. The fit gives about 0.011, which is too small to be resolved here.", "The remaining notes are on the crystal's structure and ground state.", "The crystal lies 10 meV per atom above another structure of this formula, one built by analogy with a form of GaCrSe₃, in space group Pnma."]}, "run_times": {"this_property": ["r²SCAN+SOC single point with band energies (10 atoms, 48 k-points, with a search for the band edges over many further k-points): 28 s on 16 vCPUs (AMD EPYC)."]}}